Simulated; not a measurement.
{"formula": "NiTa2Te2O10", "space_group": "P-1", "property": "band gap", "method": {"name": "HSE06, without phonons or spin–orbit coupling, but for the values that name the coupling", "program": "dft", "known_error": "In our tests on 44 magnetic insulators of 3d metals, HSE06 missed the measured gap, mostly an edge of absorption, by 0.7 eV on average, and was usually too wide."}, "notes": ["Whether the gap is direct is judged in the zone of the magnetic cell, which is twice as large as the crystal's primitive cell and folds its bands.", "Excitations within a partly filled d shell can absorb light far below this gap.", "That is with the moments along c, and is only an estimate, since a magnet's band edges may be other states in the two methods.", "The remaining notes are on the crystal's structure and ground state.", "r²SCAN+U can choose the wrong magnetic order, or give one to a crystal that really has none."], "values": {"band_gap_eV": 4.39, "gap_type": "indirect", "least_direct_gap_eV": 4.43, "band_gap_with_spin_orbit_eV": 4.34, "sizes_of_the_largest_moments_within_atomic_spheres_μB": {"Ni": 1.73}}, "structure": {"cell": {"a": 4.971, "b": 6.533, "c": 6.574, "alpha": 83.94, "beta": 71.57, "gamma": 68.77}, "sites": [["Ni", "1a", 0, 0, 0], ["Ta", "2i", 0.3518, 0.3853, 0.871], ["Te", "2i", 0.2727, 0.2024, 0.4042], ["O", "2i", 0.0161, 0.3009, 0.0343], ["O", "2i", 0.2766, 0.4017, 0.5978], ["O", "2i", 0.3068, 0.9679, 0.6686], ["O", "2i", 0.3261, 0.8723, 0.1617], ["O", "2i", 0.3993, 0.4135, 0.1776]], "relaxed_in": "r²SCAN+U (U = 2.4 eV on Ni)", "starting_structure": "a calculated one from the Open Quantum Materials Database"}, "ground_state": {"method": "r²SCAN+U", "program": "dft", "energy_above_hull_meV_per_atom": 24, "band_gap_eV": 3.46, "band_gap_with_spin_orbit_eV": 3.4, "magnetic_order": "antiferromagnetic"}, "notes_on_the_results": {"notes": ["The gap with spin–orbit coupling is HSE06's, less the 0.05 eV that the coupling takes from the gap in r²SCAN+U on this structure."]}, "run_times": {"this_property": ["HSE06 single point with band energies (30 atoms, 16 k-points, bands at 4 k-points, spin-polarised): 53 s on 16 vCPUs (AMD EPYC)."]}}